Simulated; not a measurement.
{"formula": "Cu2GeTe2S", "space_group": "Imm2", "property": "orbital make-up of the electronic states", "method": {"name": "r²SCAN, with Löwdin's projections of the states", "program": "our DFT code", "known_error": "In our tests on 61 crystals, our DFT code and VASP agreed within 0.05 eV on a centre and 1 point on a share nine times in ten, but another choice of orbitals often changes a share by 10 to 60% of itself, and typically moves a centre by 0.1 eV, or by 0.3 for an early metal's d and 0.7 for a metal's p."}, "notes": ["Our DFT code projects the states on free atoms' orbitals, made orthogonal by Löwdin's method, and our own script averages over energy, so counts and shares are approximate.", "A shell's centre is the mean energy of the middle 80% of its filled states, over all its element's atoms, and its marks are the means around their 10% and 90% points. Its count includes its share of the bonds, so a formally empty shell has one too.", "Energies are from the Fermi level, and states are counted down to −12 eV, or −17 for Ge 4s, Ge 4p, Te 5s, Te 5p and S 3p. A shell may have gaps between its marks, so its centre is a mean and needn't be a level. Weight in a distant band can pull a mark far out, and the centre too.", "Densities of states are of both spins, and are converged to about 5%, except beside narrow peaks and in dips. Those at the Fermi level are averaged over about 0.1 eV, so beside a steep edge they take in its tail.", "The rest of the states lies in shells that aren't named, such as most elements' outer s, or in no orbital, as between the atoms. Most metals' empty p shells aren't projected on, so their neighbours' counts and shares take in part of that weight.", "These states are calculated without spin–orbit coupling, which would split Te 5p.", "The remaining notes are on the crystal's structure and ground state.", "r²SCAN puts Cu's and Ag's filled d levels too high, so such a compound's gap is typically 0.6 to 1.1 eV too narrow, and can close."], "structure": {"cell": {"a": 4.16, "b": 12.259, "c": 5.592}, "sites": [["Cu", "4d", 0, 0.3495, 0], ["Ge", "2a", 0, 0, 0.0404], ["Te", "4d", 0, 0.1705, 0.7596], ["S", "2b", 0, 0.5, 0.7664]], "relaxed_in": "r²SCAN", "starting_structure": "a calculated one from the Open Quantum Materials Database"}, "values": {"filled_shells": {"Cu 3d": {"electrons_per_atom": 9.7, "centre_eV": -2.55, "lower_mark_eV": -3.9, "upper_mark_eV": -1.3}, "Ge 4s": {"electrons_per_atom": 1.5, "centre_eV": -9.02, "lower_mark_eV": -13.7, "upper_mark_eV": -2.9}, "Ge 4p": {"electrons_per_atom": 2.2, "centre_eV": null, "lower_mark_eV": null, "upper_mark_eV": -1.3}, "Te 5s": {"electrons_per_atom": 1.8, "centre_eV": -11.72, "lower_mark_eV": -12.5, "upper_mark_eV": -6.8}, "Te 5p": {"electrons_per_atom": 4.5, "centre_eV": -3.22, "lower_mark_eV": -5.6, "upper_mark_eV": -0.7}, "S 3p": {"electrons_per_atom": 4.6, "centre_eV": -4.51, "lower_mark_eV": -7.0, "upper_mark_eV": -1.3}}, "states_at_the_fermi_level_per_eV_per_atom": 0.22, "mean_states_per_eV_per_atom_in_ranges_from_the_fermi_level": {"−1.5 to 0 eV": 0.61, "−0.3 to 0 eV": 0.26, "0 to 0.3 eV": 0.26, "0 to 1.5 eV": 0.22}, "shares_at_the_fermi_level_percent": {"Te 5p": 47, "Cu 3d": 24, "S 3p": 9, "Ge 4p": 9, "Ge 4s": 4, "Te 5s": 1, "the rest": 5}, "states_at_the_fermi_level_per_eV_per_atom_of_its_element": {"Cu 3d": 0.16, "Ge 4s": 0.051, "Ge 4p": 0.11, "Te 5s": 0.007, "Te 5p": 0.31, "S 3p": 0.12}}, "ground_state": {"method": "r²SCAN", "program": "our DFT code", "energy_above_hull_meV_per_atom": 57, "magnetic_order": "none"}, "notes_on_the_results": {"notes": ["Part of Ge 4p lies far down, among the s bands, which pull its lower mark down to −12.8 eV, and can pull its centre too, which comes out at −5.21 eV, so neither is given as a value.", "Within 1.5 eV of the Fermi level the density of states, per eV and atom and averaged over about 0.1 eV, is highest (0.90) at −0.80 eV. It stays above half of that from −2.78 to −0.33 eV. Within 1.5 eV of the Fermi level it is lowest (0.014) at the upper end of that range."]}, "run_times": {"this_property": ["Our DFT code, r²SCAN single point with density of states (6 atoms, 9×9×9 k-mesh, 17×17×17 k-mesh for the density of states): 43 s on 16 vCPUs (AMD EPYC)."]}}